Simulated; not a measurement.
{"formula": "LiSc3Ru2", "space_group": "P4/mmm", "property": "electric field gradients and quadrupole couplings", "method": {"name": "r²SCAN", "program": "dft", "known_error": "In our tests on 74 crystals, 83 quadrupole couplings of various elements lay typically 10% from the measured ones, and within 25% four times in five, though small ones can be far off."}, "notes": ["The gradients are for atoms at rest. Vzz is the tensor's principal value of largest size. A coupling is the size of eQVzz/h, for the isotope's tabulated quadrupole moment Q (Stone, IAEA, INDC(NDS)-0833, 2021). A site's number counts its element's sites in the structure's order."], "caution": "Some of these results are doubtful; see the notes after them.", "values": {"sites": {"Li": {"Vzz_1e21_V_per_m2": -0.05, "asymmetry": 0.0, "isotope": "7Li", "quadrupole_coupling_size_MHz": 0.046, "highest_NQR_line_MHz": 0.023}, "Sc1": {"Vzz_1e21_V_per_m2": -1.0, "asymmetry": 0.0, "Vzz_axis": "along c (towards a neighbouring Sc)", "isotope": "45Sc", "quadrupole_coupling_size_MHz": 5.32, "highest_NQR_line_MHz": 1.14}, "Sc2": {"Vzz_1e21_V_per_m2": 2.41, "asymmetry": 0.0, "Vzz_axis": "along c", "isotope": "45Sc", "quadrupole_coupling_size_MHz": 12.8, "highest_NQR_line_MHz": 2.75}, "Ru": {"Vzz_1e21_V_per_m2": 4.59, "asymmetry": 0.0, "isotope": "101Ru", "quadrupole_coupling_size_MHz": 51.0, "highest_NQR_line_MHz": 15.3}}}, "structure": {"cell": {"a": 3.223, "c": 10.838}, "sites": [["Li", "1a", 0, 0, 0], ["Sc", "1d", 0.5, 0.5, 0.5], ["Sc", "2h", 0.5, 0.5, 0.2155], ["Ru", "2g", 0, 0, 0.3467]], "relaxed_in": "r²SCAN", "starting_structure": "a calculated one from the Open Quantum Materials Database"}, "ground_state": {"method": "r²SCAN", "program": "dft", "energy_above_hull_meV_per_atom": 18, "magnetic_order": "none"}, "notes_on_the_results": {"notes": ["At Sc1, a coarser mesh of k-points changes the gradient by 6%.", "At Li and Ru, a coarser mesh of k-points may change the gradient by up to a quarter, or by 0.04 × 10²¹ V/m² where it is small."]}, "run_times": {"this_property": ["r²SCAN single point with electric field gradients (6 atoms, 3,380 k-points): 7 s on 16 vCPUs (Intel Xeon).", "r²SCAN single point with electric field gradients (6 atoms, 1,568 k-points): 28 s on 4 vCPUs (Intel Xeon).", "Together these used 3.7 vCPU-minutes."]}}